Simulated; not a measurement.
{"formula": "Y2NiTe", "space_group": "Cmcm", "property": "orbital make-up of the electronic states", "method": {"name": "r²SCAN, with Löwdin's projections of the states", "program": "our DFT code", "known_error": "In our tests on 61 crystals, our DFT code and VASP agreed within 0.05 eV on a centre and 1 point on a share nine times in ten, but another choice of orbitals often changes a share by 10 to 60% of itself, and typically moves a centre by 0.1 eV, or by 0.3 for an early metal's d and 0.7 for a metal's p."}, "notes": ["Our DFT code projects the states on free atoms' orbitals, made orthogonal by Löwdin's method, and our own script averages over energy, so counts and shares are approximate.", "A shell's centre is the mean energy of the middle 80% of its filled states, over all its element's atoms, and its marks are the means around their 10% and 90% points. Its count includes its share of the bonds, so a formally empty shell has one too.", "Energies are from the Fermi level, and states are counted down to −12 eV, or −17 for Y 4d, Te 5s and Te 5p. A shell may have gaps between its marks, so its centre is a mean and needn't be a level. Weight in a distant band can pull a mark far out, and the centre too.", "Densities of states are of both spins, and are converged to about 5%, except beside narrow peaks and in dips. Those at the Fermi level are averaged over about 0.1 eV, so beside a steep edge they take in its tail.", "The rest of the states lies in shells that aren't named, such as most elements' outer s, or in no orbital, as between the atoms. Most metals' empty p shells aren't projected on, so their neighbours' counts and shares take in part of that weight.", "The d shell of Y is wide enough to take in part of the neighbours' states, so its weight in the filled states and at the Fermi level can be too high.", "These states are calculated without spin–orbit coupling, which would split Te 5p."], "structure": {"cell": {"a": 4.066, "b": 22.39, "c": 4.374}, "sites": [["Y", "4c", 0, 0.0548, 0.25], ["Y", "4c", 0, 0.3445, 0.25], ["Ni", "4c", 0, 0.4683, 0.25], ["Te", "4c", 0, 0.1936, 0.25]], "relaxed_in": "r²SCAN", "starting_structure": "a calculated one from the Alexandria database"}, "values": {"filled_shells": {"Y 4d": {"electrons_per_atom": 2.1, "centre_eV": -2.22, "lower_mark_eV": -5.7, "upper_mark_eV": -0.2}, "Ni 3d": {"electrons_per_atom": 8.9, "centre_eV": -1.77, "lower_mark_eV": -2.4, "upper_mark_eV": -1.0}, "Te 5s": {"electrons_per_atom": 1.7, "centre_eV": -12.18, "lower_mark_eV": -12.7, "upper_mark_eV": -10.9}, "Te 5p": {"electrons_per_atom": 4.5, "centre_eV": -3.83, "lower_mark_eV": -5.3, "upper_mark_eV": -2.4}}, "states_at_the_fermi_level_per_eV_per_atom": 0.59, "mean_states_per_eV_per_atom_in_ranges_from_the_fermi_level": {"−1.5 to 0 eV": 0.91, "−0.3 to 0 eV": 0.79, "0 to 0.3 eV": 0.58, "0 to 1.5 eV": 0.77}, "shares_at_the_fermi_level_percent": {"Y 4d": 65, "Ni 3d": 17, "Te 5p": 4, "the rest": 13}, "states_at_the_fermi_level_per_eV_per_atom_of_its_element": {"Y 4d": 0.77, "Ni 3d": 0.41, "Te 5s": 0.005, "Te 5p": 0.094}}, "ground_state": {"method": "r²SCAN", "program": "our DFT code", "energy_above_hull_meV_per_atom": 76, "magnetic_order": "none"}, "notes_on_the_results": {"notes": ["Within 1.5 eV of the Fermi level the density of states, per eV and atom and averaged over about 0.1 eV, is highest (1.99) at −1.25 eV. It stays above half of that from −2.48 to −1.02 eV, which reaches beyond those 1.5 eV. Within 1.5 eV of the Fermi level it is lowest (0.18) at −0.80 eV."]}, "run_times": {"this_property": ["Our DFT code, r²SCAN single point with density of states (8 atoms, 648 k-points, 3,840-point k-mesh for the density of states): 42 s on 16 vCPUs (AMD EPYC)."]}}